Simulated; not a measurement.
{"formula": "BaRh2Sn2", "space_group": "P4/nmm", "property": "Bader charges", "method": {"name": "r²SCAN, with Bader's analysis of the density", "program": "our DFT code", "known_error": "In our tests on over 100 crystals, our DFT code's and VASP's mean charges of an element differed by 0.01 e in the median, and by about 0.3 e at most, in perchlorates, where our DFT code's match a calculation with all the electrons."}, "notes": ["Sites are numbered by element in the order of the structure's list, and are given only where an element's atoms differ by 0.05 e or more.", "A Bader charge is not an oxidation state: in a salt it's usually smaller, and in an alloy it also counts how the atoms share the space.", "Our own script averages the atoms' charges, and gives any maximum of the density on a bond between two like atoms of a non-metal or metalloid to those atoms.", "Electrons between the atoms, as in an electride, count as an atom's unless the density has a maximum there.", "The values leave out spin–orbit coupling."], "values": {"mean_charges_e": {"Ba": 1.27, "Rh": -0.88, "Sn": 0.24}, "charges_of_unlike_sites_e": {"Rh1": -0.74, "Rh2": -1.02, "Sn1": 0.28, "Sn2": 0.21}, "mean_basin_volumes_Å3": {"Ba": 25.1, "Rh": 23.4, "Sn": 22.4}}, "structure": {"origin_choice": 2, "cell": {"a": 4.625, "c": 10.904}, "sites": [["Ba", "2c", 0.25, 0.25, 0.2459], ["Rh", "2a", 0.75, 0.25, 0], ["Rh", "2c", 0.25, 0.25, 0.6271], ["Sn", "2b", 0.75, 0.25, 0.5], ["Sn", "2c", 0.25, 0.25, 0.8789]], "relaxed_in": "r²SCAN", "starting_structure": "a calculated one from the Open Quantum Materials Database"}, "ground_state": {"method": "r²SCAN", "program": "our DFT code", "energy_above_hull_meV_per_atom": 22, "magnetic_order": "none"}, "notes_on_the_results": {"notes": ["The remaining notes are on the crystal's structure and ground state.", "The crystal lies 22 meV per atom above another structure of this formula, one built by analogy with a form of BaRh₂Ge₂, in space group I4/mmm."]}, "run_times": {"this_property": ["Our DFT code, r²SCAN single point with Bader charges (10 atoms, 384 k-points): 57 s on 4 vCPUs (Intel Xeon)."]}}